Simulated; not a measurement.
{"series": "H that leaves one passivated site, to end in a back bond (at H134, a dangling bond on Si, backed by two O and one Si) in a stack of SiO₂ on Si(001) (model 2), by the charge", "what_changes": "the charge", "about": "These values are gathered from the members' own records, and the series may have further members that aren't given here. A pair of members is compared in the methods that have both. The methods disagree on it if two put it in opposite orders, each by more than any stated margin, and it's otherwise too close to tell if one is within that margin. Signs are counted likewise. A percentage is null where the mean size is within the margin. Agreement between methods doesn't show that they're right.", "quantities": [{"quantity": "the top's height over the separated reactants, with the site neutral, any molecule in the gas and any carrier at the band edge of Si, in eV", "methods_and_checks": [{"for": ["−1", "+1"], "about": "Plane-wave PAW DFT, with waves that fade out about a cutoff of 510 eV and end at 561, the one k-point (¼, ¼, ¼) and 0.01 eV of Gaussian smearing. A learned potential proposed each route, and r²SCAN and HSE06 each relaxed its ends and its elastic band, unless a member's note says otherwise. The other hybrids are single points on HSE06's path, and the other functionals on r²SCAN's. Each member has its own lowest route, so the partner atoms can differ, as well as what the series changes. A route has a start and an end. Each is this route's own local minimum, with the reactants or the products side by side, and their lowest form can lie well under it. Against 10 measured activation energies of H₂'s reaction with dangling bonds and of the H's loss, with zero-point terms, HSE06 was 0.35 eV off on average (16% of their size). That missed our marks, but beat predicting no change between like cases. The others' mean misses were: HISS 0.36 eV (17%), r²SCAN 0.39 eV (18%). At the Si and Ge of a channel, its barriers counted from H₂ in the gas were on average 0.33 eV too low (21%), and its energies to free an H atom 0.48 eV too high (18%). Some of the measured barriers count from H₂ dissolved in the oxide, which could move that first error by 0.1 eV (6%) either way. Those are all in Si, SiGe, SiC or SiO₂, and no other material's, passivant's or step's energy was checked. For SiO₂ on Si(001) (model 2), the HSE06 barrier for holes from Si into amorphous SiO₂, as a mean over its interfaces, is 0.73 eV (16%) under the median of 4 laboratories' measurements. For SiO₂ on Si(001) (model 2), the HSE06 barrier for electrons from the valence edge of Si into amorphous SiO₂, as a mean over its interfaces, is 0.51 eV (12%) under the median of 2 laboratories' measurements. "}, {"for": ["no added charge"], "about": "Plane-wave PAW DFT, with waves that fade out about a cutoff of 510 eV and end at 561, the one k-point (¼, ¼, ¼) and 0.01 eV of Gaussian smearing. A learned potential proposed each route, and r²SCAN and HSE06 each relaxed its ends and its elastic band, unless a member's note says otherwise. The other hybrids are single points on HSE06's path, and the other functionals on r²SCAN's. Each member has its own lowest route, so the partner atoms can differ, as well as what the series changes. A route has a start and an end. Each is this route's own local minimum, with the reactants or the products side by side, and their lowest form can lie well under it. Against 10 measured activation energies of H₂'s reaction with dangling bonds and of the H's loss, with zero-point terms, HSE06 was 0.35 eV off on average (16% of their size). That missed our marks, but beat predicting no change between like cases. The others' mean misses were: HISS 0.36 eV (17%), r²SCAN 0.39 eV (18%). At the Si and Ge of a channel, its barriers counted from H₂ in the gas were on average 0.33 eV too low (21%), and its energies to free an H atom 0.48 eV too high (18%). Some of the measured barriers count from H₂ dissolved in the oxide, which could move that first error by 0.1 eV (6%) either way. Those are all in Si, SiGe, SiC or SiO₂, and no other material's, passivant's or step's energy was checked."}], "members": [{"member": "−1", "note": "It breaks Si126–Si133 and Si133–H258. It forms Si126–H258. In HSE06 and r²SCAN H258 ends on Si126 alone, and not midway in a bond.", "HSE06": 2.62, "HISS": 2.78, "r²SCAN": 2.54}, {"member": "no added charge", "note": "It breaks Si126–Si133 and Si133–H258. It forms Si126–H258. In HSE06 and r²SCAN H258 ends on Si126 alone, and not midway in a bond.", "HSE06": 2.52, "HISS": 2.69, "r²SCAN": 2.43, "RPBE": 2.38}, {"member": "+1", "note": "It breaks Si126–Si133 and Si133–H258. It forms Si126–H258. In HSE06 and r²SCAN H258 ends on Si126 alone, and not midway in a bond. In HSE06 the path passes a well of at least 0.28 eV, so it is more than one step, and only one of its tops was climbed.", "HSE06": 2.47, "HISS": 2.36, "r²SCAN": 2.63}], "agreement": {"margin": 0.05, "all methods": {"on_each_member's_sign": {"agree": 3, "disagree": 0}, "on_each_pair's_order": {"agree": 1, "disagree": 2}}, "HISS against HSE06": {"on_each_member's_sign": {"agree": 3, "disagree": 0}, "on_each_pair's_order": {"agree": 2, "disagree": 0, "too_close_to_tell": 1}, "mean_difference": 0.0733, "mean_absolute_difference_as_percent_of_the_mean_size": 5.8, "mean_absolute_difference_in_changes_between_members_as_percent_of_their_mean_size": 186.7}, "r²SCAN against HSE06": {"on_each_member's_sign": {"agree": 3, "disagree": 0}, "on_each_pair's_order": {"agree": 1, "disagree": 1, "too_close_to_tell": 1}, "mean_difference": -0.00333, "mean_absolute_difference_as_percent_of_the_mean_size": 4.3, "mean_absolute_difference_in_changes_between_members_as_percent_of_their_mean_size": 166.7}}}]}